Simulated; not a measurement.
{"formula": "PtTiS4", "space_group": "P2/m", "property": "electric field gradients and quadrupole couplings", "method": {"name": "r²SCAN+rVV10", "program": "dft", "known_error": "In our tests on 74 crystals, 83 quadrupole couplings of various elements lay typically 10% from the measured ones, and within 25% four times in five, though small ones can be far off."}, "notes": ["The gradients are for atoms at rest. Vzz is the tensor's principal value of largest size. A coupling is the size of eQVzz/h, for the isotope's tabulated quadrupole moment Q (Stone, IAEA, INDC(NDS)-0833, 2021). A site's number counts its element's sites in the structure's order.", "Spin–orbit coupling is left out, which can move the gradients at and beside Pt. In our tests it moved some heavy elements' by next to nothing, and Bi's in Bi₂Se₃ by over half."], "caution": "The crystal's structure or ground state is in some doubt; see the notes after the results.", "structure": {"cell": {"a": 5.841, "b": 3.485, "c": 5.698, "beta": 88.66}, "sites": [["Pt", "1a", 0, 0, 0], ["Ti", "1e", 0.5, 0.5, 0], ["S", "2m", 0.3298, 0, 0.2475], ["S", "2n", 0.1619, 0.5, 0.7609]], "relaxed_in": "r²SCAN+rVV10", "starting_structure": "a calculated one from the Open Quantum Materials Database"}, "values": {"sites": {"Pt": {"Vzz_1e21_V_per_m2": null}, "Ti": {"Vzz_1e21_V_per_m2": -1.18, "asymmetry": 0.64, "Vzz_axis": "at 60° to its shortest bond (to S)", "isotope": "49Ti", "quadrupole_coupling_size_MHz": 7.04, "highest_NQR_line_MHz": 1.44}, "S1": {"Vzz_1e21_V_per_m2": 13.0, "asymmetry": 0.13, "isotope": "33S", "quadrupole_coupling_size_MHz": 21.8, "highest_NQR_line_MHz": 10.9}, "S2": {"Vzz_1e21_V_per_m2": -14.6, "asymmetry": 0.29, "isotope": "33S", "quadrupole_coupling_size_MHz": 24.5, "highest_NQR_line_MHz": 12.4}}}, "ground_state": {"method": "r²SCAN+rVV10", "program": "dft", "energy_above_hull_meV_per_atom": 79, "magnetic_order": "none"}, "notes_on_the_results": {"notes": ["In 10²¹ V/m², Vzz comes out as +7.96 (asymmetry 0.01) at Pt. That isn't given as a value, since it's what is left of large parts that cancel, on which our codes have disagreed.", "The remaining notes are on the crystal's structure and ground state.", "The crystal's relaxation moved far from the starting structure.", "At its size, the gap in r²SCAN+rVV10 is typically 20 to 40% too narrow, by our tests, and can be under half the real one."]}, "run_times": {"this_property": ["r²SCAN+rVV10 single point with electric field gradients (6 atoms, 320 k-points): 9 s on 4 vCPUs (AMD EPYC)."]}}